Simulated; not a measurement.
{"formula": "LiSrAl3N4", "space_group": "P-1", "property": "the gap in a hybrid whose share of exact exchange follows the crystal's screening", "method": {"name": "a dielectric-dependent hybrid, starting from the crystal as relaxed in r²SCAN", "program": "dft", "run_in": "DD-r²SCANH with spin–orbit coupling", "in_general": "DD-r²SCANH is r²SCAN with a share 1/ε∞ of exact exchange at every range. Elements beyond Ni bring spin–orbit coupling, except beside some lanthanides. Zero-point motion, narrowing wide gaps by up to 1 eV, is omitted. Allowing for both, over 39 solids (Riemelmoser et al., 2026, Nat. Commun. 17, 8323) its mean error was 0.1 eV for gaps under 4.5 eV and 0.4 above. HSE06 rivals it only below 2 eV. The DFT code gives the permittivity and the levels, and our own scripts find the band edges among them.", "caveats": ["This hybrid has no fitted number, but its authors chose r²SCAN as its base by agreement with measured band gaps, and this crystal may have been among those compared."]}, "notes": ["The DFT code calculated the crystal as relaxed in r²SCAN, with no atom moved, in the dielectric-dependent hybrid DD-r²SCANH, which here is r²SCAN with 21.7% exact exchange at every range."], "structure": {"cell": {"a": 5.838, "b": 7.473, "c": 9.917, "alpha": 83.63, "beta": 76.83, "gamma": 79.59}, "sites": [["Li", "2i", 0.0313, 0.1738, 0.3881], ["Li", "2i", 0.2897, 0.3203, 0.8552], ["Sr", "2i", 0.4762, 0.1159, 0.1283], ["Sr", "2i", 0.4957, 0.366, 0.3727], ["Al", "2i", 0.031, 0.939, 0.1244], ["Al", "2i", 0.0524, 0.4543, 0.6232], ["Al", "2i", 0.0635, 0.7035, 0.8669], ["Al", "2i", 0.3216, 0.057, 0.6003], ["Al", "2i", 0.325, 0.5597, 0.1019], ["Al", "2i", 0.3318, 0.7915, 0.3525], ["N", "2i", 0.1144, 0.4171, 0.2202], ["N", "2i", 0.1263, 0.145, 0.9957], ["N", "2i", 0.1507, 0.6324, 0.4716], ["N", "2i", 0.1589, 0.9093, 0.7387], ["N", "2i", 0.3018, 0.7908, 0.1674], ["N", "2i", 0.331, 0.2952, 0.6438], ["N", "2i", 0.3373, 0.0228, 0.4117], ["N", "2i", 0.3488, 0.5686, 0.9075]], "relaxed_in": "r²SCAN", "starting_structure": "a calculated one from the Materials Project"}, "values": {"band_gap_by_DD-r²SCANH_in_eV": 4.94, "excess_of_the_least_direct_gap_over_the_band_gap_by_DD-r²SCANH_in_eV": 0.27, "electronic_permittivity_by_r²SCAN": 4.61}, "notes_on_the_results": {"notes": ["That share is the inverse of the electronic permittivity, which by perturbation theory in r²SCAN is 4.61, the mean of the principal values 4.46, 4.68 and 4.71.", "Band gap in DD-r²SCANH, with spin–orbit coupling: 4.94 eV, indirect, from a point near k = (0.13, 0.33, 0.5) to the zone-boundary point k = (0.5, 0.5, 0.5). The least direct gap is 5.21 eV, at a point near k = (0.22, 0.39, 0.54). Without the coupling the band gap is the same. The change that the coupling makes was found on a coarser k-mesh. Here k is in the reciprocal axes of the conventional cell."]}, "run_times": {"this_calculation": ["r²SCAN DFPT permittivity and Born charges with their ground state (36 atoms, 30 k-points, further k-points of its own for the field's response): 28 s on 16 vCPUs (AMD EPYC).", "r²SCAN-based global hybrid single point with band energies, 2 runs (36 atoms, bands at 8 k-points): 4.3 min (12 k-points) and 5.3 min (18 k-points) on 16 vCPUs (Intel Xeon).", "r²SCAN+SOC single point with band energies (36 atoms, 16 k-points, with a search for the band edges over many further k-points): 51 s on 16 vCPUs (Intel Xeon).", "r²SCAN-based global hybrid+SOC single point with band energies (36 atoms, 12 k-points, bands at 3 k-points): 12 min on 32 vCPUs (Intel Xeon).", "Together these used 9.3 vCPU-hours."]}}